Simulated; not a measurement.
{"material": "amorphous SiO₂/largely crystalline HfO₂ with an oxide layer of 75% P and 25% Nd", "family": "dipole layers between amorphous silica and largely crystalline hafnia", "design": {"dopant": "P", "codopant": "Nd", "share": 25}, "added_cations_1e14_per_cm2": {"Nd": 1.81, "P": 5.44}, "method": "Learned potentials made this structure. NEP89 quenched the two films, and PET-MAD relaxed them, and then, with every mass set to 25 u, melted the middle of the stack at 5000 K, held it at 3200 K for 4.5 ps, cooled it to 1400 K in 9 ps and then to 100 K, and relaxed it. r²SCAN in our DFT code at 500 eV (PAW, Γ point, dipole correction) then relaxed it for up to 12 steps, towards 0.12 eV/Å. Atoms tagged 0 stayed where the potentials put them, and those tagged 2 moved as one body. The undoped stacks' and crystalline oxides' values were calculated beforehand in our DFT code, with the same PAW files. A threshold shift is the vacuum step of a blank, which is the same stack with a layer of HfO₂, less this stack's. The learned potential is poor for open 4f shells, so it melted La in place of Nd, and only the DFT relaxation tells the two apart. There Nd is trivalent, with its 4f electrons held in the core, so their levels are left out of the gap. In trials with P alone, no chain of bonds joined the silica to the hafnia in 3 of 16 cells. The shift of such a cell is that of two separate faces with the oxide between them, and not of a bonded gate stack.", "check_against_measurements": "This method missed its check: for six elements, differences between mean shifts were 0.32 V off, where 0.25 was allowed and predicting no change gives 0.44. That supports a large change's direction, and not its size. The other quantities are unchecked. No measured shift was compared for Nd. No measured shift was compared for P.", "limits": "There is no silicon channel, gate metal or fixed charge, and the layer was put at the interface by hand. The potentials have no explicit long-range electrostatics. PET-MAD's energies favour large dipoles more than r²SCAN's do, so it probably exaggerates differences between layers. The slab's free faces can set its gap. The melt's height is fixed by an assumed volume for each oxide, which the added thickness mostly repeats.", "note": "This is one small glass. Its step scatters from glass to glass by 0.6 to 1.2 V, depending on the layer, so only the mean of many is a prediction. A state's shares are as our DFT code divides it among the atoms, and another division would give other shares.", "caution": "Some of these results are doubtful; see the notes after them.", "zero_of_the_shifts": "The blank only adds HfO₂ to HfO₂, which should shift nothing, yet its vacuum step lies 0.26 ± 0.05 V from that of the stack with no layer, for an unknown cause. So the zero of these shifts is unsure by about that much, and those from the blank were mostly more negative than the measured ones.", "threshold_shift_of_all_cells_V": {"mean": -0.706, "standard_error": 0.099, "cells": 126, "mean_from_the_stack_with_no_layer": -0.432}, "r2SCAN": {"vacuum_step_hafnia_less_silica_eV": -1.449, "slab_gap_eV": 4.051, "highest_filled_state_shares": {"O": 0.96, "Si": 0.02, "Hf": 0.01, "P": 0.0, "Nd": 0.0}, "lowest_empty_state_shares": {"O": 0.4, "Si": 0.0, "Hf": 0.6, "P": 0.0, "Nd": 0.0}, "threshold_shift_V": -0.392, "largest_force_left_eV_per_angstrom": 0.224, "dopants": {"Nd": {"effective_coordination_number": 4.34, "oxygen_bond_angstrom": 2.287, "share_of_its_oxygens_on_Si": 0.33, "share_of_its_oxygens_on_Hf": 0.44}, "P": {"effective_coordination_number": 3.93, "oxygen_bond_angstrom": 1.536, "share_of_its_oxygens_on_Si": 0.18, "share_of_its_oxygens_on_Hf": 0.64}}, "Si_O_Si_bridges": 45, "oxygens_on_one_Si": 7, "O_O_bonds": 0}, "structure_from_the_learned_potentials": {"cell_angstrom": [10.5, 10.5, 30.0], "elements": "O Si O Si O O Si Si O Si O Si O O O O Si O O O O Si Si O O O Si O O O O O Si O O O O Si O O O O Si O O Si Si Si O O O Si O O Si O O O O O O Si Si O O O O O Si Si Si Si O Hf O O Hf O O O Hf Hf O O O Hf O Hf O Hf O O Hf O O O O Hf O O O O O Hf Hf O O Hf Hf O O Hf Hf O Hf O O Hf O O O O O O O O Hf O Hf O Hf O O O O O O Hf O O O Hf Hf Hf O P O O P O O O O O Nd O P Nd O O O P P O O P O O O O", "tags": "00111000011111000101011110011001010101110110101111110011011000000000001111222222211212111121222212111111212122222222212111122221112212121111211111111111111111111111111111", "positions_angstrom": [[10.264, 2.8, 5.325], [2.263, 7.018, 6.869], [5.868, 3.537, 17.113], [8.075, 0.433, 11.904], [3.683, 6.532, 10.748], [3.798, 2.827, 8.114], [10.419, 5.594, 7.364], [8.931, 3.667, 5.833], [3.517, 6.931, 5.866], [2.272, 6.891, 10.039], [5.395, 1.689, 9.836], [4.037, 2.536, 9.675], [9.526, 4.514, 11.792], [5.245, 9.733, 10.837], [2.628, 7.058, 8.449], [5.298, 7.05, 7.69], [6.586, 6.3, 8.282], [9.201, 9.935, 12.426], [7.691, 7.498, 8.347], [8.998, 6.556, 10.463], [1.378, 5.684, 6.686], [1.62, 1.406, 11.382], [5.289, 10.176, 12.424], [9.127, 2.612, 9.831], [0.738, 0.156, 10.854], [4.754, 1.205, 6.172], [3.985, 2.627, 6.51], [7.538, 0.27, 10.326], [1.959, 0.916, 12.902], [5.816, 10.239, 8.143], [1.142, 0.468, 5.955], [1.666, 8.364, 10.492], [9.658, 3.0, 8.395], [4.347, 0.941, 12.613], [2.437, 2.69, 5.961], [7.508, 8.229, 21.078], [10.167, 6.987, 8.141], [10.192, 5.957, 11.421], [5.95, 3.806, 14.556], [6.778, 0.12, 12.826], [7.506, 3.908, 5.047], [1.104, 5.864, 10.524], [6.02, 0.191, 9.727], [3.308, 9.922, 7.265], [0.649, 2.662, 11.511], [5.055, 7.336, 6.102], [0.648, 9.451, 9.805], [9.074, 7.521, 9.197], [6.088, 5.764, 9.785], [8.58, 1.981, 12.182], [9.617, 8.949, 9.699], [4.585, 4.368, 13.718], [1.452, 8.335, 6.361], [1.031, 9.946, 8.361], [4.83, 5.368, 10.776], [2.804, 1.728, 10.348], [5.306, 8.948, 5.879], [4.132, 4.0, 10.299], [10.469, 6.919, 12.664], [5.923, 6.235, 5.237], [10.247, 4.506, 8.547], [1.723, 9.815, 6.94], [6.281, 4.722, 5.808], [6.855, 5.044, 7.298], [4.933, 3.802, 5.88], [8.547, 2.899, 7.216], [9.44, 5.187, 6.143], [0.447, 2.175, 7.81], [0.943, 2.064, 6.24], [4.836, 10.209, 6.837], [3.272, 1.426, 13.822], [9.567, 2.966, 11.367], [3.921, 0.271, 14.913], [9.624, 1.262, 20.69], [0.631, 6.408, 24.89], [0.626, 8.85, 24.951], [9.38, 2.462, 24.528], [2.377, 6.457, 22.931], [4.126, 6.407, 24.888], [2.378, 1.21, 22.947], [2.377, 7.703, 24.52], [4.364, 0.523, 18.729], [6.354, 7.402, 18.866], [9.377, 9.182, 23.138], [1.337, 7.947, 20.663], [5.88, 2.462, 24.529], [10.385, 0.464, 19.013], [6.169, 6.504, 20.726], [5.894, 9.928, 19.823], [1.515, 9.744, 19.586], [5.874, 6.461, 22.93], [3.503, 9.167, 18.89], [0.63, 5.045, 23.413], [2.378, 3.928, 23.131], [7.629, 8.85, 24.953], [0.628, 3.607, 24.947], [7.904, 4.784, 18.667], [9.378, 7.706, 24.521], [8.264, 2.841, 20.456], [4.942, 2.198, 19.569], [8.737, 7.718, 16.84], [3.209, 6.395, 18.498], [5.717, 0.619, 17.121], [9.946, 7.47, 21.152], [4.128, 10.297, 23.429], [0.402, 10.227, 21.338], [9.381, 6.458, 22.934], [9.588, 9.396, 17.485], [7.629, 10.298, 23.431], [5.88, 3.933, 23.134], [7.629, 1.165, 24.906], [2.378, 2.46, 24.529], [0.628, 10.297, 23.43], [9.382, 3.928, 23.129], [7.631, 5.044, 23.41], [0.631, 1.163, 24.906], [4.126, 8.848, 24.949], [9.339, 4.608, 20.189], [4.129, 1.162, 24.904], [4.312, 7.237, 20.932], [5.582, 6.318, 16.791], [7.87, 0.114, 21.2], [0.488, 2.758, 20.972], [5.879, 9.186, 23.141], [7.632, 3.607, 24.944], [5.879, 1.214, 22.947], [5.877, 7.704, 24.52], [2.83, 0.827, 20.165], [6.598, 3.291, 19.289], [9.307, 6.646, 19.602], [4.128, 5.044, 23.412], [2.377, 9.183, 23.138], [7.748, 5.321, 21.373], [9.379, 1.209, 22.948], [0.733, 8.644, 18.169], [7.626, 6.41, 24.884], [1.459, 4.45, 16.732], [2.441, 2.693, 20.844], [0.467, 5.553, 21.241], [3.285, 4.516, 21.032], [4.127, 3.605, 24.945], [7.508, 6.308, 17.429], [2.666, 6.346, 20.519], [4.581, 7.721, 17.929], [3.852, 5.382, 14.682], [1.029, 3.499, 17.802], [0.599, 2.148, 17.097], [5.562, 4.894, 19.81], [7.306, 9.528, 20.228], [8.096, 10.482, 16.443], [2.57, 0.643, 17.442], [2.205, 3.23, 18.787], [2.53, 8.72, 14.411], [5.181, 5.012, 12.339], [0.48, 9.005, 13.252], [4.848, 8.967, 13.496], [6.758, 3.629, 15.846], [3.758, 4.733, 16.811], [4.431, 8.638, 16.061], [10.315, 3.943, 18.552], [7.793, 4.711, 15.978], [3.907, 9.219, 14.75], [7.178, 1.063, 16.921], [2.122, 1.784, 15.211], [8.262, 9.435, 19.058], [1.512, 1.038, 16.398], [0.509, 10.437, 16.048], [7.308, 2.151, 15.719], [7.637, 1.763, 18.185], [3.669, 3.016, 13.672]]}, "structure_after_r2SCAN": {"cell_angstrom": [10.5, 10.5, 30.0], "elements": "O Si O Si O O Si Si O Si O Si O O O O Si O O O O Si Si O O O Si O O O O O Si O O O O Si O O O O Si O O Si Si Si O O O Si O O Si O O O O O O Si Si O O O O O Si Si Si Si O Hf O O Hf O O O Hf Hf O O O Hf O Hf O Hf O O Hf O O O O Hf O O O O O Hf Hf O O Hf Hf O O Hf Hf O Hf O O Hf O O O O O O O O Hf O Hf O Hf O O O O O O Hf O O O Hf Hf Hf O P O O P O O O O O Nd O P Nd O O O P P O O P O O O O", "tags": "00111000011111000101011110011001010101110110101111110011011000000000001111222222211212111121222212111111212122222222212111122221112212121111211111111111111111111111111111", "positions_angstrom": [[10.264, 2.8, 5.325], [2.263, 7.018, 6.869], [6.048, 4.597, 16.998], [8.111, 0.311, 11.887], [3.682, 6.524, 10.704], [3.798, 2.827, 8.114], [10.419, 5.594, 7.364], [8.931, 3.667, 5.833], [3.517, 6.931, 5.866], [2.26, 6.82, 10.013], [5.537, 1.77, 9.761], [4.142, 2.568, 9.658], [9.538, 4.401, 11.748], [5.162, 9.906, 10.856], [2.628, 7.058, 8.449], [5.298, 7.05, 7.69], [6.586, 6.3, 8.282], [9.201, 9.769, 12.381], [7.691, 7.498, 8.347], [9.046, 6.526, 10.453], [1.378, 5.684, 6.686], [1.7, 1.488, 11.259], [5.259, 10.414, 12.424], [8.929, 2.629, 9.749], [0.95, 0.052, 10.964], [4.754, 1.205, 6.172], [3.985, 2.627, 6.51], [7.553, 0.166, 10.316], [2.052, 1.499, 12.823], [5.816, 10.239, 8.143], [1.142, 0.468, 5.955], [1.613, 8.265, 10.507], [9.658, 3.0, 8.395], [4.482, 1.286, 12.574], [2.437, 2.69, 5.961], [7.737, 9.426, 20.963], [10.167, 6.987, 8.141], [10.22, 5.831, 11.369], [6.295, 4.428, 14.458], [6.799, 0.118, 12.819], [7.506, 3.908, 5.047], [1.128, 5.75, 10.466], [6.036, 0.224, 9.713], [3.308, 9.922, 7.265], [0.612, 2.613, 11.01], [5.055, 7.336, 6.102], [0.686, 9.439, 9.815], [9.079, 7.522, 9.201], [6.134, 5.779, 9.751], [8.717, 1.831, 12.128], [9.65, 8.948, 9.713], [4.873, 4.827, 13.659], [1.452, 8.335, 6.361], [1.031, 9.946, 8.361], [4.888, 5.428, 10.734], [2.926, 1.679, 10.25], [5.306, 8.948, 5.879], [4.229, 4.005, 10.359], [10.551, 6.715, 12.648], [5.923, 6.235, 5.237], [10.247, 4.506, 8.547], [1.723, 9.815, 6.94], [6.281, 4.722, 5.808], [6.855, 5.044, 7.298], [4.933, 3.802, 5.88], [8.547, 2.899, 7.216], [9.44, 5.187, 6.143], [0.447, 2.175, 7.81], [0.943, 2.064, 6.24], [4.836, 10.209, 6.837], [3.392, 1.973, 13.681], [9.539, 2.878, 11.236], [3.714, 0.766, 14.848], [9.86, 2.468, 20.416], [0.888, 7.739, 24.646], [0.883, 10.181, 24.708], [9.637, 3.793, 24.285], [2.634, 7.788, 22.688], [4.383, 7.738, 24.645], [2.635, 2.541, 22.704], [2.634, 9.034, 24.277], [4.544, 1.665, 18.497], [6.685, 8.526, 18.744], [9.634, 10.513, 22.895], [1.309, 9.214, 20.49], [6.137, 3.793, 24.286], [10.588, 1.651, 18.747], [6.4, 7.706, 20.559], [6.228, 11.045, 19.485], [1.678, 10.968, 19.364], [6.131, 7.792, 22.687], [3.697, 10.354, 18.695], [0.887, 6.376, 23.17], [2.635, 5.259, 22.888], [7.886, 10.181, 24.71], [0.885, 4.938, 24.704], [8.063, 5.722, 18.43], [9.634, 9.037, 24.278], [8.45, 4.057, 20.361], [4.931, 3.447, 19.322], [8.989, 8.761, 16.528], [3.24, 7.474, 18.35], [5.857, 1.822, 16.85], [9.899, 8.559, 20.722], [4.385, 11.628, 23.186], [0.726, 11.676, 21.122], [9.638, 7.789, 22.691], [9.854, 10.403, 17.196], [7.886, 11.629, 23.188], [6.136, 5.264, 22.891], [7.886, 2.496, 24.663], [2.635, 3.791, 24.286], [0.885, 11.628, 23.186], [9.639, 5.259, 22.886], [7.888, 6.375, 23.167], [0.888, 2.494, 24.662], [4.383, 10.179, 24.706], [9.612, 5.677, 19.875], [4.386, 2.493, 24.661], [4.497, 8.435, 20.452], [5.783, 7.353, 16.853], [8.101, 1.324, 20.94], [0.698, 4.05, 20.503], [6.136, 10.517, 22.898], [7.888, 4.938, 24.7], [6.136, 2.545, 22.704], [6.134, 9.035, 24.277], [3.057, 1.966, 19.952], [6.758, 4.4, 19.201], [9.463, 7.675, 19.096], [4.385, 6.375, 23.169], [2.634, 10.514, 22.895], [8.149, 6.704, 21.115], [9.636, 2.54, 22.705], [0.972, 9.745, 17.984], [7.883, 7.741, 24.641], [1.714, 5.619, 16.284], [2.695, 3.925, 20.337], [0.62, 6.782, 20.945], [3.348, 5.776, 20.679], [4.384, 4.936, 24.702], [7.784, 7.401, 17.327], [2.697, 7.614, 20.319], [4.726, 8.732, 18.02], [4.144, 5.897, 14.558], [1.223, 4.71, 17.354], [0.771, 3.33, 16.745], [5.816, 6.006, 19.833], [7.61, 10.673, 20.008], [8.196, 11.475, 16.466], [2.688, 1.8, 17.306], [2.426, 4.414, 18.331], [2.305, 9.186, 14.435], [5.424, 5.369, 12.239], [0.542, 8.793, 13.003], [4.619, 9.342, 13.529], [7.017, 4.656, 15.784], [4.0, 5.843, 16.736], [4.212, 9.227, 16.077], [10.546, 5.215, 18.127], [7.897, 5.869, 15.778], [3.679, 9.72, 14.744], [7.364, 2.126, 16.916], [2.34, 2.708, 14.977], [8.731, 10.376, 19.014], [1.665, 2.119, 16.197], [0.648, 11.529, 15.921], [7.817, 3.299, 15.916], [7.683, 2.661, 18.307], [4.057, 3.457, 13.493]]}, "notes_on_the_results": {"known_limit": "Where our DFT code holds a lanthanide's 4f shell in the core, it uses pslibrary's PAW files with an added f projector. That projector was set by agreement with VASP, so a repeat in VASP isn't wholly independent. "}, "run_times": ["melt and quench of 2 cells with the learned potential PET-MAD, 64 runs (170 atoms): 2,519 to 5,143 s each on 4 vCPUs (AMD EPYC, Intel Xeon).", "r²SCAN relaxation in our DFT code, 127 runs (170 atoms): 147 to 1,183 s each on 16 vCPUs (AMD EPYC, Intel Xeon).", "HSE06 single point in our DFT code, 4 runs (170 atoms): 701 to 963 s each on 16 vCPUs (Intel Xeon).", "r²SCAN relaxation in our DFT code (170 atoms): 905 s on 16 vCPUs (Intel Xeon)."]}